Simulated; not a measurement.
{"formula": "CaLaNi8B2", "space_group": "P6/mmm", "property": "electric field gradients and quadrupole couplings", "method": {"name": "r²SCAN", "program": "our DFT code", "known_error": "In our tests on 74 crystals, 83 quadrupole couplings of various elements lay typically 10% from the measured ones, and within 25% four times in five, though small ones can be far off."}, "notes": ["The gradients are for atoms at rest. Vzz is the tensor's principal value of largest size. A coupling is the size of eQVzz/h, for the isotope's tabulated quadrupole moment Q (Stone, IAEA, INDC(NDS)-0833, 2021). A site's number counts its element's sites in the structure's order."], "caution": "Some of these results are doubtful; see the notes after them.", "structure": {"cell": {"a": 5.019, "c": 6.85}, "sites": [["Ca", "1a", 0, 0, 0], ["La", "1b", 0, 0, 0.5], ["Ni", "2d", "1/3", "2/3", 0.5], ["Ni", "6i", 0.5, 0, 0.2025], ["B", "2c", "1/3", "2/3", 0]], "relaxed_in": "r²SCAN", "starting_structure": "a calculated one, made by putting other elements into a structure from the Materials Project or the Crystallography Open Database and relaxing it with the learned potential PET-OMat"}, "values": {"sites": {"Ca": {"Vzz_1e21_V_per_m2": 4.57, "asymmetry": 0.0, "isotope": "43Ca", "quadrupole_coupling_size_MHz": 4.5, "highest_NQR_line_MHz": 0.965}, "La": {"Vzz_1e21_V_per_m2": 8.31, "asymmetry": 0.0, "isotope": "139La", "quadrupole_coupling_size_MHz": 41.4, "highest_NQR_line_MHz": 8.87}, "Ni1": {"Vzz_1e21_V_per_m2": -2.91, "asymmetry": 0.0, "isotope": "61Ni", "quadrupole_coupling_size_MHz": 11.4, "highest_NQR_line_MHz": 5.7}, "Ni2": {"Vzz_1e21_V_per_m2": -3.57, "asymmetry": 0.26, "isotope": "61Ni", "quadrupole_coupling_size_MHz": 14.0, "highest_NQR_line_MHz": 7.06}, "B": {"Vzz_1e21_V_per_m2": -0.49, "asymmetry": 0.0, "Vzz_axis": "along c", "isotope": "11B", "quadrupole_coupling_size_MHz": 0.476, "highest_NQR_line_MHz": 0.238}}}, "ground_state": {"method": "r²SCAN", "program": "our DFT code", "energy_above_hull_meV_per_atom": 0, "magnetic_order": "none"}, "notes_on_the_results": {"notes": ["By Löwdin's projections, B's p orbital along the axis of Vzz holds 1.01 electrons, and the two across it 0.91 each on average. These counts move charge from anions to cations, so they compare only between sites with like neighbours, and to about 0.03 electron. In our tests an imbalance of under 0.2 electron followed the gradient poorly.", "The gradient at Ni1 and Ni2 is less sure than the known error says. In our repeats of gradients over 0.3 × 10²¹ V/m² that passed our other checks, our DFT code's and VASP's sizes differed by over a quarter at 17 of 48 sites of Ni and 12 of 44 of Ir, against 4% of all others.", "At Ca, La, Ni1 and Ni2, a coarser mesh of k-points may change the gradient by up to a quarter, or by 0.04 × 10²¹ V/m² where it is small."]}, "run_times": {"this_property": ["Our DFT code, r²SCAN single point with electric field gradients (12 atoms, 1,690 k-points): 13 s on 16 vCPUs (AMD EPYC).", "Our DFT code, r²SCAN single point with electric field gradients (12 atoms, 800 k-points): 28 s on 4 vCPUs (AMD EPYC).", "Our DFT code, r²SCAN single point (12 atoms, 800 k-points): 22 s on 4 vCPUs (AMD EPYC).", "Together these used 6.8 vCPU-minutes."]}}